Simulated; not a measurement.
{"formula": "Dy2CdGe4O12", "space_group": "P-1", "property": "effective masses", "method": {"name": "r²SCAN without spin–orbit coupling or phonons, as the bare bands' conductivity masses, averaged over each edge's carriers at 300 K", "program": "Our DFT code and BoltzTraP2 26.3.1"}, "notes": ["A carrier's mass is the harmonic mean over directions.", "The distance to the next band is the least at one k-point, among the states within 0.1 eV of the edge.", "Real 4f levels, which are left out, can lie within the gap, and then take the place of a band edge.", "Coordinates of k are in the reciprocal axes of the conventional cell.", "The remaining notes are on the crystal's structure and ground state.", "Dy is calculated as trivalent, with its 4f electrons held in the core, so their moment and levels are left out. Its PAW file is pslibrary's, regenerated with an added f projector that was set by agreement with VASP.", "The gap in r²SCAN is usually too narrow, but the 4f levels that are left out, above all Pr's and Tb's, can really lie inside a wide gap, and make the real one narrower still."], "caution": "Some of these results are doubtful; see the notes after them.", "structure": {"cell": {"a": 5.075, "b": 7.191, "c": 8.036, "alpha": 66.35, "beta": 88.08, "gamma": 80.02}, "sites": [["Dy", "2i", 0.0392, 0.7681, 0.4594], ["Cd", "1a", 0, 0, 0], ["Ge", "2i", 0.4205, 0.3808, 0.7881], ["Ge", "2i", 0.4566, 0.1616, 0.2246], ["O", "2i", 0.1989, 0.4294, 0.6115], ["O", "2i", 0.216, 0.0715, 0.3815], ["O", "2i", 0.2702, 0.7577, 0.2183], ["O", "2i", 0.2843, 0.2742, 0.0065], ["O", "2i", 0.2647, 0.0146, 0.7734], ["O", "2i", 0.4172, 0.6508, 0.7251]], "relaxed_in": "r²SCAN", "starting_structure": "a calculated one from the Open Quantum Materials Database"}, "values": {"electron_mass_mₑ": 0.41, "electron_masses_by_direction_mₑ": {"at 15° from [1−11]": 0.4, "at 20° from [10−1]": 0.41, "at 15° from [110]": 0.42}, "electron_density_of_states_mass_mₑ": 0.4, "effective_density_of_conduction_states_at_300_K_per_cm3": 6.4e+18, "conduction_bottom_at": "Γ", "distance_to_the_next_conduction_band_eV": 2.47, "hole_mass_mₑ": 3.3, "hole_masses_by_direction_mₑ": {"at 14° from the normal to the ab plane": 1.9, "at 23° from the normal to the bc plane": 2.8, "at 15° from [110]": 21}, "hole_density_of_states_mass_mₑ": 5.7, "effective_density_of_valence_states_at_300_K_per_cm3": 3.4e+20, "valence_top_at": "near k = (0.4, −0.23, 0.33)", "distance_to_the_next_valence_band_eV": 0.13}, "ground_state": {"method": "r²SCAN", "program": "our DFT code", "energy_above_hull_meV_per_atom": 24, "magnetic_order_without_4f_moments": "none"}, "notes_on_the_results": {"on_the_method": {"known_error": "We have no test on bands as narrow as its holes', whose masses depend strongly on the functional, and whose real carriers often hop as small polarons."}}, "run_times": {"this_property": ["Our DFT code, r²SCAN single point with band energies, 5 runs (19 atoms, 45 k-points): from 7 s (bands at 101 k-points) to 36 s (bands at 320 k-points) on 16 vCPUs, summing to 1.9 min.", "Our DFT code, r²SCAN single point with band energies (19 atoms, 45 k-points, bands at 1 k-point): 26 s on 4 vCPUs (Intel Xeon).", "BoltzTraP2, band interpolation and Boltzmann transport (19 atoms, 4 bands, 613 irreducible k-points): 8 s on 4 vCPUs (AMD EPYC).", "Together these used 32 vCPU-minutes."]}}